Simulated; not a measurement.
{"material": "amorphous La₆₁Al₃₉ oxynitride with 49% N", "nominal_atomic_percent": {"Al": 17.69, "La": 27.67, "N": 26.78, "O": 27.87}, "how_its_cells_were_made": "The learned potential PET-MAD-S 1.6 cooled 6 melts of about 97 atoms (starting temperature 3400 to 3900 K) at 75 to 86 K/ps, with its pressure corrected to DFT's, to 45% of their starting temperature, and then to 300 K in a few ps. VASP, in r²SCAN+rVV10 without spin, then relaxed each glass's atoms and volume at 0 K. Springs kept the hot anions from pairing. So fast a quench leaves more disorder than a real glass has, and the composition may really crystallise or unmix.", "cell": "Number 3 of 6. One cell's values scatter about the glass's.", "atoms_in_the_cell": {"Al": 17, "La": 27, "N": 26, "O": 27}, "structure": {"method": "A learned potential's quench, last relaxed in r²SCAN+rVV10 by our DFT code.", "cubic_cell_side_angstrom": 11.534, "positions_angstrom": {"Al": [[0.55, 3.22, 0.36], [6.53, 11.34, 5.92], [6.06, 5.05, 6.78], [10.31, 7.96, 3.33], [7.36, 5.93, 3.84], [9.12, 9.76, 0.05], [9.9, 8.14, 9.05], [6.27, 3.66, 1.13], [0.02, 1.09, 10.66], [3.77, 3.01, 7.39], [0.72, 8.96, 9.97], [0.68, 5.78, 9.36], [2.1, 7.14, 4.47], [3.02, 5.85, 7.28], [0.94, 10.65, 8.16], [11.4, 10.34, 0.96], [11.48, 1.54, 3.06]], "La": [[0.49, 2.6, 7.42], [4.58, 6.22, 2.04], [6.6, 2.77, 9.08], [9.78, 4.33, 2.63], [3.1, 2.01, 1.84], [2.04, 9.64, 2.59], [5.1, 9.28, 4.01], [3.04, 0.73, 9.69], [2.74, 0.45, 5.22], [5.57, 11.26, 1.52], [9.53, 4.53, 10.38], [5.7, 3.06, 4.22], [11.47, 8.47, 6.26], [9.12, 10.78, 3.1], [3.64, 8.92, 7.26], [7.91, 8.54, 5.84], [9.14, 2.23, 5.21], [3.35, 4.63, 10.68], [6.57, 6.93, 9.23], [9.36, 5.21, 6.78], [3.69, 8.69, 11.01], [0.47, 6.86, 0.84], [7.99, 7.14, 1.1], [6.62, 10.42, 9.77], [1.61, 4.03, 4.39], [9.55, 0.04, 8.51], [8.53, 1.47, 0.51]], "N": [[0.41, 11.37, 2.44], [4.84, 10.61, 6.13], [2.25, 9.74, 9.13], [9.77, 5.7, 0.78], [11.37, 7.28, 9.93], [10.37, 11.18, 11.21], [7.66, 10.6, 0.81], [6.95, 4.87, 2.41], [11.02, 9.57, 8.53], [10.03, 8.93, 1.61], [9.3, 7.45, 7.41], [4.41, 3.96, 1.06], [3.4, 2.57, 4.14], [0.69, 3.19, 2.24], [1.71, 1.89, 11.27], [10.5, 2.6, 11.15], [4.82, 6.31, 7.34], [7.28, 5.04, 5.41], [1.2, 9.22, 0.27], [8.49, 8.6, 10.24], [7.37, 3.52, 11.14], [0.54, 7.46, 3.53], [9.81, 9.11, 4.72], [9.6, 1.71, 2.99], [4.71, 11.11, 10.96], [0.45, 0.76, 8.86]], "O": [[2.83, 1.55, 7.3], [3.05, 5.85, 3.79], [5.32, 3.43, 6.72], [5.83, 6.87, 11.36], [5.19, 8.74, 9.04], [7.13, 10.47, 4.4], [4.21, 2.92, 9.14], [9.71, 2.15, 7.42], [9.03, 6.64, 3.48], [6.43, 7.43, 3.68], [6.25, 1.99, 1.93], [11.21, 4.71, 8.37], [2.54, 4.18, 6.91], [2.97, 8.67, 4.63], [6.93, 1.46, 5.47], [2.86, 6.6, 0.45], [0.44, 1.74, 4.88], [4.3, 8.9, 1.79], [7.77, 0.92, 9.73], [10.52, 4.23, 5.01], [2.35, 6.08, 8.9], [7.68, 10.66, 7.16], [0.89, 4.76, 10.92], [7.32, 4.86, 8.19], [3.67, 11.31, 3.09], [1.36, 10.38, 6.48], [1.91, 6.84, 6.24]]}}, "density": {"method": "The volume that VASP's r²SCAN+rVV10 gave after the learned potential's quench.", "known_error": "It was 4% from the measured density (root mean square) in 45 oxide glasses and dense films.", "g_per_cm3": 5.42}, "thermal_conductivity": {"method": "Calculated by the harmonic theory of Allen and Feldman, in r²SCAN+rVV10 without spin, by our plane-wave PAW DFT code. That relaxed the cell's atoms again at its volume, to 0.003 eV/Å, and found its force constants by perturbation theory, at 500 eV and Γ. They were interpolated to 4×4×4 wavevectors, with the long-ranged forces of the Born charges. A mode's diffusivity sums its couplings to the others by the heat flux, and we gave that sum's delta function a Gaussian's standard deviation of 1.1 meV, which is four spacings of the lower half of the modes. The modes have Bose–Einstein statistics, and the structure is frozen at every temperature. Anharmonicity, the long free paths of sound waves, any electrons' heat and a film's interfaces are left out.", "known_error": "It usually reads low, and it failed its check on films. For about 55 bulk oxide glasses at room temperature, it gave a median 0.8 of the measured value, and 0.65 to 1.1 for eight in ten. About a quarter of those were measured as diffusivities, which we multiplied by our own heat capacities. For 19 oxide and nitride films the median was 0.8 too, but that range was 0.5 to 1.6, and it predicted the changes between one laboratory's films no better than assuming none. In–Zn and In–Ga–Zn oxides read 0.45 to 0.75, and no oxide of Hf or Zr could be checked. Other temperatures are nearly unchecked, and the cold values can be much lower still, as Si₃N₄'s was at 100 K.", "cautions": ["Some of these results are doubtful; see the notes after them."], "at_300_k_w_per_m_k": 0.71, "along_x_y_and_z_at_300_k_w_per_m_k": [0.711, 0.721, 0.7], "by_temperature_w_per_m_k": {"100 K": 0.368, "150 K": 0.501, "200 K": 0.597, "250 K": 0.664, "300 K": 0.71, "400 K": 0.767, "500 K": 0.798, "600 K": 0.817}, "notes_on_the_results": {"cautions": ["In this cell, some interpolated modes away from Γ are imaginary, and are left out.", "In this cell, halving or doubling the Gaussian changes the value at 100 K by 10%."]}}, "dielectric_response": {"method": "Perturbation theory in r²SCAN+rVV10 by our DFT code, on a shifted 2×2×2 mesh, with the ions' part from the harmonic modes at Γ. One soft mode can dominate that part in a cell.", "known_error": "These weren't themselves checked against measurements. In 356 oxide cells both constants were a median 2% above those of a method in VASP, whose static constant erred by about 25% against measured oxides. That one was 1.6 to 1.8 times too high for five of nine films with much La or Zr, and only 0.4 to 0.6 of the four highest measured constants, those of Nb₂O₅, SrTa₂O₆, LaLuO₃ and a bismuth borate.", "electronic_dielectric_constant": 5.09, "static_dielectric_constant": 24.7, "mean_born_charges_e": {"Al": 2.52, "La": 3.95, "N": -3.07, "O": -2.59}}, "run_times": ["r²SCAN+rVV10 relaxation, perturbation theory with a field and Allen–Feldman sums in our DFT code (97 atoms): 526 s on 16 vCPUs (AMD EPYC)."]}